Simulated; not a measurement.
{"formula": "Fe3NiAs4", "space_group": "Pm", "property": "orbital make-up of the electronic states", "method": {"name": "r²SCAN, with Löwdin's projections of the states", "program": "our DFT code", "known_error": "In our tests on 61 crystals, our DFT code and VASP agreed within 0.05 eV on a centre and 1 point on a share nine times in ten, but another choice of orbitals often changes a share by 10 to 60% of itself, and typically moves a centre by 0.1 eV, or by 0.3 for an early metal's d and 0.7 for a metal's p."}, "notes": ["Our DFT code projects the states on free atoms' orbitals, made orthogonal by Löwdin's method, and our own script averages over energy, so counts and shares are approximate.", "A shell's centre is the mean energy of the middle 80% of its filled states, over all its element's atoms, and its marks are the means around their 10% and 90% points. Its count includes its share of the bonds, so a formally empty shell has one too.", "Energies are from the Fermi level, and states are counted down to −12 eV, or −17 for As 4s and As 4p. A shell may have gaps between its marks, so its centre is a mean and needn't be a level. Weight in a distant band can pull a mark far out, and the centre too.", "Densities of states are of both spins, and are converged to about 5%, except beside narrow peaks and in dips. Those at the Fermi level are averaged over about 0.1 eV, so beside a steep edge they take in its tail.", "The rest of the states lies in shells that aren't named, such as most elements' outer s, or in no orbital, as between the atoms. Most metals' empty p shells aren't projected on, so their neighbours' counts and shares take in part of that weight.", "The remaining notes are on the crystal's structure and ground state.", "r²SCAN puts the magnetic metals Cr, Fe and Co too low in energy beside many of their compounds, so one that has been made can seem unstable, most of all where that element is among its competing phases.", "r²SCAN can give a metal moments that are too large, or that the real one lacks, and can choose the wrong order."], "structure": {"cell": {"a": 5.462, "b": 3.387, "c": 6.072, "beta": 89.84}, "sites": [["Fe", "1a", 0, 0, 0], ["Fe", "1a", 0.4963, 0, 0.0974], ["Fe", "1b", 0.4909, 0.5, 0.5041], ["Ni", "1b", -0.0087, 0.5, 0.5877], ["As", "1a", 0.1989, 0, 0.3749], ["As", "1a", 0.7019, 0, 0.7189], ["As", "1b", 0.2891, 0.5, 0.8703], ["As", "1b", 0.7864, 0.5, 0.2187]], "relaxed_in": "r²SCAN", "starting_structure": "a calculated one from the Materials Project"}, "values": {"filled_shells": {"Fe 3d": {"electrons_per_atom": 6.9, "centre_eV": -2.66, "lower_mark_eV": -4.9, "upper_mark_eV": -0.8}, "Ni 3d": {"electrons_per_atom": 8.8, "centre_eV": -2.61, "lower_mark_eV": -4.4, "upper_mark_eV": -1.2}, "As 4s": {"electrons_per_atom": 1.7, "centre_eV": -12.09, "lower_mark_eV": -13.9, "upper_mark_eV": -7.4}, "As 4p": {"electrons_per_atom": 3.7, "centre_eV": -4.61, "lower_mark_eV": -7.4, "upper_mark_eV": -1.8}}, "states_at_the_fermi_level_per_eV_per_atom": 0.23, "mean_states_per_eV_per_atom_in_ranges_from_the_fermi_level": {"−1.5 to 0 eV": 0.67, "−0.3 to 0 eV": 0.2, "0 to 0.3 eV": 0.43, "0 to 1.5 eV": 0.7}, "shares_at_the_fermi_level_percent": {"Fe 3d": 53, "As 4p": 24, "Ni 3d": 13, "As 4s": 6, "the rest": 5}, "states_at_the_fermi_level_per_eV_per_atom_of_its_element": {"Fe 3d": 0.32, "Ni 3d": 0.24, "As 4s": 0.028, "As 4p": 0.11}}, "ground_state": {"method": "r²SCAN", "program": "our DFT code", "energy_above_hull_meV_per_atom": 32, "magnetic_order": "ferrimagnetic"}, "notes_on_the_results": {"notes": ["Within 1.5 eV of the Fermi level the density of states, per eV and atom and averaged over about 0.1 eV, is highest (1.01) at +1.15 eV. Within 1.5 eV of the Fermi level it is lowest (0.19) at −0.10 eV."]}, "run_times": {"this_property": ["Our DFT code, r²SCAN single point with density of states (8 atoms, 462 k-points, 2,508-point k-mesh for the density of states, spin-polarised): 2.5 min on 16 vCPUs (AMD EPYC)."]}}